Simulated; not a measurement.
{"formula": "BaLaPt2Zn2", "space_group": "P-3m1", "property": "surface energy and work function", "of": {"face": "(1 0 -1 0)", "termination": "PtZn, with BaLa at 1.29 Å beneath it as cut"}, "method": {"name": "r²SCAN on a slab", "program": "dft", "known_error": "In our r²SCAN tests, work functions were 0.2 eV too low on average and up to 0.7 (37 faces of 16 crystals), and five elements' mean surface energies within 21% of measurement; compounds' are untested."}, "notes": ["The surface stress is rough: in our test on one face of a metal, it went from 0.8 to 1.9 N/m with the mesh and the thickness.", "The slab is bare and stoichiometric. A learned potential (PET-OMat) chose its cut and starting positions, from which r²SCAN relaxed it. A reconstruction may have been missed, and no other thickness was tried.", "The values leave out spin–orbit coupling."], "structure": {"cell": {"a": 4.461, "c": 8.465}, "sites": [["Ba", "1a", 0, 0, 0], ["La", "1b", 0, 0, 0.5], ["Pt", "2d", "1/3", "2/3", 0.2879], ["Zn", "2d", "1/3", "2/3", 0.7275]], "relaxed_in": "r²SCAN", "starting_structure": "a calculated one from the Alexandria database", "slab": {"atoms": 24, "thickness_A": 15.5, "surface_cell": {"a": 4.46, "b": 8.46, "gamma": 90.0}}}, "values": {"surface_energy_J_per_m2": 0.95, "work_function_eV": 3.59, "tensile_surface_stress_averaged_over_directions_N_per_m": 0.9, "outer_atoms_move_out_from_slab_middle_A": {"Pt": -0.27, "Zn": 0.05}}, "ground_state": {"method": "r²SCAN", "program": "dft", "energy_above_hull_meV_per_atom": 2, "magnetic_order": "none"}, "notes_on_the_results": {"notes": ["Relaxing forms new Pt–Zn bonds of 2.66 Å in place of severed ones.", "The cut breaks 10.6 Pt–Zn (2.58 Å), 5.3 Ba–Pt (3.55 Å), 5.3 Ba–Zn (3.46 Å), 5.3 La–Pt (3.14 Å) and 5.3 La–Zn (3.22 Å) bonds per nm², for the two new faces together.", "Another cut of this face gives 0.96 J/m²."]}, "run_times": {"this_property": ["The learned potential PET-OMat, first guess at the structure, which DFT may not use (6 atoms): 8 s on 4 vCPUs (Intel Xeon).", "The learned potential PET-OMat, screening and relaxations of candidate slabs, 3 runs (at most 112 atoms): from 32 s (1 face) to 2.5 min (12 faces) on 16 vCPUs, summing to 4.0 min.", "r²SCAN relaxation in a fixed cell, 6 runs (cell with vacuum): from 26 s (12 atoms, 81 k-points, 5 steps) to 2.1 min (48 atoms, 18 k-points, 6 steps) on 16 vCPUs, summing to 7.3 min.", "r²SCAN single point, 4 runs: from 25 s (6 atoms, 1,352 k-points) to 2.0 min (6 atoms, 1,547 k-points) on 4 vCPUs (Intel Xeon), summing to 5.3 min.", "r²SCAN single point, 7 runs: from 33 s (12 atoms, 728 k-points) to 2.8 min (24 atoms, 78 k-points, cell with vacuum) on 16 vCPUs (Intel Xeon), summing to 8.4 min.", "Together these used 5.6 vCPU-hours.", "These runs were for 6 cuts of its faces together."]}}